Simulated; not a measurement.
{"formula": "Cs2SnAs", "space_group": "Pbcm", "property": "Bader charges", "method": {"name": "r²SCAN+rVV10, with Bader's analysis of the density", "program": "our DFT code", "known_error": "In our tests on over 100 crystals, our DFT code's and VASP's mean charges of an element differed by 0.01 e in the median, and by about 0.3 e at most, in perchlorates, where our DFT code's match a calculation with all the electrons."}, "notes": ["A Bader charge is not an oxidation state: in a salt it's usually smaller, and in an alloy it also counts how the atoms share the space.", "Our own script averages the atoms' charges, and gives any maximum of the density on a bond between two like atoms of a non-metal or metalloid to those atoms.", "Electrons between the atoms, as in an electride, count as an atom's unless the density has a maximum there.", "The values leave out spin–orbit coupling."], "caution": "The crystal's structure or ground state is in some doubt; see the notes after the results.", "structure": {"cell": {"a": 7.077, "b": 13.454, "c": 6.362}, "sites": [["Cs", "4d", 0.1063, 0.1547, 0.25], ["Cs", "4d", 0.3285, 0.4794, 0.25], ["Sn", "4c", 0.6075, 0.25, 0], ["As", "4d", 0.1809, 0.8754, 0.25]], "relaxed_in": "r²SCAN+rVV10", "starting_structure": "a calculated one, made by putting other elements into a structure from the Materials Project or the Crystallography Open Database and relaxing it with the learned potential PET-OMat"}, "values": {"mean_charges_e": {"Cs": 0.68, "Sn": -0.13, "As": -1.23}, "mean_basin_volumes_Å3": {"Cs": 37.7, "Sn": 36.4, "As": 39.6}}, "ground_state": {"method": "r²SCAN+rVV10", "program": "our DFT code", "energy_above_hull_meV_per_atom": 0, "magnetic_order": "none"}, "notes_on_the_results": {"notes": ["The remaining notes are on the crystal's structure and ground state.", "The ground state's bands, in r²SCAN+rVV10, touch or overlap only slightly, and that functional can close a real gap."]}, "run_times": {"this_property": ["Our DFT code, r²SCAN+rVV10 single point with Bader charges (16 atoms, 168 k-points): 22 s on 16 vCPUs (Intel Xeon)."]}}